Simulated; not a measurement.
{"formula": "Sm2O2(CN2)", "space_group": "P-3m1", "property": "point defect", "of": {"defect": "O on N's site"}, "method": {"name": "r²SCAN supercell at one k-point, searched from several starting structures in PBEsol, relaxed in VASP, given its energies by single points in our DFT code, corrected for its size, and set against HSE06's band edges", "program": "VASP 6.6.1 for the supercells' structures, with our DFT code for their energies, our DFT code for the band edges and the permittivity, and pydefect 0.10.1 for the correction", "known_error": "This sort of defect wasn't checked systematically, but donors' levels deeper than 0.1 eV were 0.4 eV from measured ones on average, and anion vacancies' 0.6 eV; formation energies were 0.5 eV off for Schottky and Frenkel pairs, nearly all in halides, and a like calculation of neutral oxygen vacancies was 0.8 eV off. All those tests but the oxygen vacancies' had VASP's energies for the supercells, and not our DFT code's. The cells weren't relaxed again in our DFT code, which would usually change the energies only slightly."}, "notes": ["Charges from +1 to −3 were calculated, in a supercell of 63 atoms whose images lie 10.6 Å apart. There, at one mean-value k-point, away from Γ, VASP relaxed 18 defect structures with PBEsol, and then, with r²SCAN, the best at each charge that the defect held. A relaxation stops, often at its first step in the second functional, once it is predicted to gain under 4 meV more in the first or 8 meV in the second, and that gain is counted. One that runs out of steps may have up to 50 meV left. The size correction (after Kumagai and Oba) uses a static permittivity of 10.5 to 12.1 by axis.", "Aligned by the mean electrostatic potential, HSE06's valence-band top lies 0.54 eV below r²SCAN's, and its conduction-band bottom 0.29 eV above r²SCAN's, whose gap is 4.22 eV with the supercell's settings. The 4f electrons of Sm are held in the core, so any band edge, level or trapping that they would bring is left out. Unless it is said below, a deep level stays put while those edges move, so its depth changes by that edge's shift.", "The remaining notes are on the crystal's structure and ground state.", "Sm is calculated as trivalent, with its 4f electrons held in the core, so their moment and levels are left out. Its PAW file is pslibrary's, regenerated with an added f projector that was set by agreement with VASP.", "Sm's empty 4f level may really lie below the conduction band, and narrow the gap.", "The gap in r²SCAN is usually too narrow, unless a real 4f level lies inside it."], "caution": "Some of these results are doubtful; see the notes after them.", "structure": {"cell": {"a": 3.828, "c": 8.269}, "sites": [["Sm", "2d", "1/3", "2/3", 0.3207], ["C", "1a", 0, 0, 0], ["O", "2d", "1/3", "2/3", 0.6031], ["N", "2c", 0, 0, 0.1485]], "relaxed_in": "r²SCAN", "starting_structure": "a calculated one from the Materials Project"}, "values": {"host_band_gap_eV": 5.05, "stable_charges": [1, -1], "transition_levels": [{"charges": "+1/-1", "above_valence_band_eV": 3.1, "below_conduction_band_eV": 1.95}], "formation_energy_with_fermi_level_at_valence_band_top_eV": {"+1": -0.57, "0": 2.88, "-1": 5.63, "-2": 10.72, "-3": 15.98}, "formation_energy_with_fermi_level_in_mid_gap_eV": 1.95, "growth_for_these_energies": {"favours_the_defect": "most", "chemical_potentials_from_elements_at_0_K_eV": {"O": -4.36, "N": -1.03}, "in_equilibrium_with": ["elemental C", "N₂ gas at 1000 K and 1 bar", "solid Sm₂O₃ from the Materials Project"]}, "opposite_growth": {"chemical_potentials_from_elements_at_0_K_eV": {"O": -4.68, "N": -1.03}, "in_equilibrium_with": ["elemental C", "N₂ gas at 1000 K and 1 bar", "solid SmN from the Materials Project"], "adds_to_formation_energy_eV": 0.33}}, "ground_state": {"method": "r²SCAN", "program": "our DFT code", "energy_above_hull_meV_per_atom": 0, "magnetic_order_without_4f_moments": "none"}, "notes_on_the_results": {"notes": ["The formation energies and levels are from single points in our DFT code with r²SCAN, at the same k-point, on the structures that VASP relaxed: the perfect cell's and the defect's at charges of +1, 0, −1, −2 and −3. The elements' energies are our DFT code's too, as the chemical potentials are. The structures, the spins, the orbitals that decide which states count and the relaxation that follows a capture are VASP's. So are r²SCAN's own gap and band edges above. Our DFT code holds the 4f electrons of Sm in the core too, with an f projector that was set by agreement with VASP.", "The level (+1/−1) takes more than one electron at once (negative U), and there the charge 0 lies 0.35 eV higher.", "At a charge of +1, it has 1 C at 1.22 Å, where N had 1 C at 1.23 Å. At a charge of −1, it has 3 Sm at 2.23 Å and 1 C at 2.46 Å, where N had 1 C at 1.23 Å, and lies 0.6 Å off the site, and one C atom has moved 1.0 Å away from the defect's site.", "At a charge of −1 the defect can capture a hole from the valence-band top, which frees 2.75 eV. Its luminescence isn't settled, since with the atoms held the charge of 0 didn't stay on the defect, so these numbers are only for information. The atoms then move, by 5.0 amu^½ Å in mass-weighted distance, and give 2.35 eV to phonons, so the emission peaks at 0.40 eV. Of that relaxation, 0.21 eV is the correction for the cell's size, mostly for the ions' polarisation beyond it. The motion and its forces are only those within the cell. By the forces that set off that motion, the phonons' mean energy is 7 meV, and so the Huang–Rhys factor is 324. That makes the band 0.31 eV wide at half its height in the cold, and 0.82 eV at 300 K. The two states' parabolas cross 0.02 eV up, which is the classical barrier to capture without light. Any error in HSE06's gap passes into these energies. This capture is at the level (0/−1), 2.75 eV above the valence-band top and 2.30 eV below the conduction-band bottom. That isn't among the levels above, since the state at a charge of 0 misses being stable by 0.35 eV where it comes nearest. In that state, with one unpaired electron and 89% of the atoms' spin on one C, one N and one O, it has 1 C at 1.32 Å, where N had 1 C at 1.23 Å.", "N₂ and O₂ are taken as no richer than at 1000 K and 1 bar, and all else is at 0 K. With the Fermi level less than 0.57 eV above the valence-band top its energy is below zero, so it would form until it had pushed the Fermi level back.", "Only the nearest neighbours are listed, so longer bonds may be left out. HSE06 often makes so wide a gap too narrow, by a few tenths of an eV or, in the widest, by over 2 eV, so levels may lie further from one edge or both than is given, and one just inside the true gap may be missed. The edges' error also passes into the formation energies of charged states, and of those with a shallow or localised carrier."]}, "run_times": {"this_property": ["Our DFT code, r²SCAN single point (7 atoms, 108 k-points): 4 s on 4 vCPUs (Intel Xeon).", "Our DFT code, HSE06 single point with band energies (7 atoms, 75 k-points, bands at 2 k-points): 15 s on 16 vCPUs (Intel Xeon).", "Our DFT code, r²SCAN single point with band energies (7 atoms, 243 k-points, bands at 4 k-points): 6 s on 4 vCPUs (Intel Xeon).", "Our DFT code, r²SCAN DFPT Γ-point phonons, permittivity and Born charges with their ground state (7 atoms, 108 k-points, 144-point k-mesh for the field's response in a reduced basis, 400-point k-mesh for the sum of the electric susceptibility): 2.1 min on 4 vCPUs (AMD EPYC).", "pydefect, finite-size charge corrections, 21 runs: 2 to 3 s each on 4 vCPUs, summing to 46 s.", "Our DFT code, r²SCAN single point, 6 runs (63 atoms, 1 k-point): from 9 s to 37 s (spin-polarised, charged cell) on 16 vCPUs (Intel Xeon), summing to 2.3 min.", "Its runs, timed or not, include those on the perfect crystal, and any on an element, but not those behind its hull of competing phases."]}}